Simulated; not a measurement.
{"property": "formation energy and charge levels of a defect in a 2D semiconductor or insulator", "host": "monolayer h-BN (honeycomb)", "formula": "BN", "defect": "Ba on a site of B", "symbol": "Ba_B", "series": ["Atoms on a site of B, in monolayer h-BN, with what is put in changing", "Monolayers with Ba on the site of a cation, with the host changing"], "method": "Plane-wave PAW DFT in our DFT code, on a free-standing monolayer that repeats only in its plane, with no symmetry and no vibrations. r²SCAN+rVV10 made 62 rough relaxations in a cell of 50 sites at one k-point, from different sites, remade bonds, random moves and net spins, and from the lowest neutral shapes among 120 relaxations in a learned potential. The search had no starts from the learned potential PET-MAD. In 3,051 other cases its starts gave a neutral form over 0.1 eV (4% of a typical gap) below the other first starts' in 1.0%, and such a form of another defect in 2.4%. That test covered only neutral states. r²SCAN+rVV10 relaxed the lowest few at each charge in the main cell of 162 sites at Γ, and HSE06, which has no dispersion here, relaxed the lowest few of those, and each charge's shape at the next. r²SCAN+rVV10 also tried HSE06's lowest. rev-vdW-DF2 relaxed only r²SCAN+rVV10's lowest, or failing that HSE06's. Each of these three functionals has its own lattice, which is held. Forces were brought under 0.025 eV/Å. The charges from −2 to +2 were tried. The screened hybrid is a single point on HSE06's structure. It is r²SCAN with a share of exact exchange that follows the sheet's calculated screening, from 18% at short range to 100% at long range. Spin–orbit coupling is only in the values that name it, which are single points with any moment along the normal. Each listed charge's lowest state in the main cell was tested by our DFT code's search for lower electronic states. A charged cell is corrected to a lone defect by our own form of the dielectric-slab correction (after Komsa and others, Phys. Rev. X 4, 031044), with r²SCAN+rVV10's static polarisabilities and the far atoms' potentials.", "lab_check_and_known_error": "This kind missed its lab check for levels, sites and ionisation energies, and passed it for the type of doping. The levels were measured by tunnelling in Mo and W dichalcogenides on substrates, while these sheets are free, and are themselves uncertain by 0.1 to 0.35 eV. With spin–orbit shifts added, HSE06's one-electron levels missed 21 measured depths by 0.30 eV on average (14% of the gap, against a mark of 10%), mostly by being shallower, and ordered 87% of clearly different pairs rightly. Its charge transition levels missed 12 by 0.29 eV (15%), the screened hybrid's by 0.27 (14%), and both ordered only 55% rightly. HSE06 had the measured type of doping in 24 of 26 cases, and the site, shape or spin in 10 of 14, some of them measured on thicker crystals, and two hosts' ionisation energies missed by 3% on average. Before doubtful measurements were set aside those were 25 of 29, 10 of 15 and, for three hosts, 6%. No formation energy was checked against a measurement. In r²SCAN+rVV10, and mostly in Mo and W dichalcogenides, a cell about twice as large moved formation energies and levels by 0.02 eV on average (under 1% of the mean energy or gap), though a shallow carrier's can move by 0.2. In that functional VASP repeated 49 formation energies to 0.02 eV on average (0.7% of their mean size), and 99 levels to under 0.01 eV (0.3% of the gap). In 59 cases from across this kind, a search with three times the starts found an HSE06 state that was over 0.1 eV lower (4% of a typical gap) at 10 of 195 charges, by up to 0.85 eV, though at none in a Mo or W dichalcogenide.", "definitions": "A defect counts as named while its guests stay near their sites and no other atom leaves its own by most of a bond. Other defects of the same atoms, such as swaps, weren't searched in full. Charge transition levels are thermodynamic, between the lowest shapes and spins found at each charge, and include the weakly screened energy of charging a sheet in vacuum. Of the band gaps, only the screened hybrid's and G₀W₀'s have that energy too, so a level just beyond another method's edge (a negative depth) can be inside a free sheet's gap. The screened hybrid's depths can be a few tenths of an eV too large, as its gap is mostly wider than G₀W₀'s and lacks spin–orbit coupling. A substrate or a dielectric would narrow the gap, and make donors and acceptors shallower. A carrier spreads over the cell if its mean weight on the outer half of the atoms is over 60% of that on all. A charge that is only such a carrier isn't counted, and a method that doesn't hold a charge has no value for its levels. A defect that is positive at mid-gap acts as a donor, and one that is negative as an acceptor, while a neutral one may still be a deep trap. There two charges are given where a level lies within 0.1 eV, and a neutral defect's spread carrier counts as given up. The screening length is 2π times the in-plane polarisability. One-electron levels are Kohn–Sham eigenvalues above that method's valence band, aligned by the far atoms with no charge correction. They're among the ten bands on either side of the last filled one, less those that spread over the cell. Without spin or spin–orbit coupling each holds two electrons. HSE06's solid reservoirs have r²SCAN+rVV10's cells, which are scaled to its own minimum unless they hold layers, chains or molecules. In a limit that is rich in one of the host's elements, the monolayer sets the other's, and no further compound is considered. A method in which the monolayer is unstable against its elements has no such limits. Heights count from the bent sheet, and nearest atoms are in Å from the defect's middle, with z along the normal. Moments are Hirshfeld's. A small v is a vacancy.", "notes": ["The bottom of this sheet's conduction band is a weakly bound state near the vacuum level, so depths from it are less sure.", "Ba_B(+1) bends or strains the whole cell, so its energy depends on the cell's size.", "Ba_B(-1) bends or strains the whole cell, so its energy depends on the cell's size.", "At the charge +2, HSE06 didn't hold a further hole at the defect.", "In HSE06 the level to the charge -2 lies well inside the conduction band, and isn't listed."], "host_values": {"lattice_constants_Å": {"HSE06": [2.495], "r²SCAN+rVV10": [2.499], "rev-vdW-DF2": [2.509]}, "bonds_in_HSE06_Å": {"B–N": [1.44]}, "band_gap_eV": {"HSE06": 5.67, "screened hybrid": 7.72, "r²SCAN+rVV10": 5.21, "rev-vdW-DF2": 4.36, "r²SCAN+rVV10 with spin–orbit coupling": 5.21, "G₀W₀ from r²SCAN, on HSE06's structure": 7.34}, "valence_band_from_the_vacuum_eV": {"HSE06": -6.57, "screened hybrid": -7.85, "r²SCAN+rVV10": -6.04, "rev-vdW-DF2": -5.97, "r²SCAN+rVV10 with spin–orbit coupling": -6.04}, "static_screening_length_in_r²SCAN+rVV10_Å": 8.6, "formation_energy_eV_per_formula_unit": {"HSE06": -2.67, "r²SCAN+rVV10": -2.69, "rev-vdW-DF2": -2.55}}, "formation_energy_when_neutral_eV": {"caution": "Some of these results are doubtful; see the notes after them.", "from bcc Ba and α-B": {"HSE06": 5.25, "r²SCAN+rVV10": 4.76, "rev-vdW-DF2": 4.64}, "on the two limits": "They are lower bounds, since a guest's own compounds with the host's elements may form first, which can raise them by several eV.", "B-rich, with Ba from bcc Ba": {"HSE06": 5.25, "r²SCAN+rVV10": 4.76, "rev-vdW-DF2": 4.64}, "N-rich, with Ba from bcc Ba": {"HSE06": 2.58, "r²SCAN+rVV10": 2.07, "rev-vdW-DF2": 2.09}, "notes_on_the_results": {"caution": ["The defect bends or strains the whole cell, so its energies depend on the cell's size, and a substrate would change them."]}}, "charge_with_the_Fermi_level_at_mid_gap": {"HSE06": "-1", "screened hybrid": "0", "r²SCAN+rVV10": "-1", "rev-vdW-DF2": "-1"}, "charges_stable_within_the_gap": {"HSE06": [1, 0, -1], "screened hybrid": [1, 0, -1]}, "charge_transition_levels": [{"transition": "(+1/0)", "from_the_vacuum_eV": {"HSE06": -5.98, "screened hybrid": -6.04, "r²SCAN+rVV10": -5.88, "rev-vdW-DF2": -6.09, "r²SCAN+rVV10 with spin–orbit coupling": -5.88}, "above_the_valence_band_eV": {"HSE06": 0.59, "screened hybrid": 1.8, "r²SCAN+rVV10": 0.16, "rev-vdW-DF2": -0.11, "r²SCAN+rVV10 with spin–orbit coupling": 0.16}, "below_the_conduction_band_eV": {"HSE06": 5.08, "screened hybrid": 5.92, "r²SCAN+rVV10": 5.04, "rev-vdW-DF2": 4.48, "r²SCAN+rVV10 with spin–orbit coupling": 5.04}}, {"transition": "(0/-1)", "from_the_vacuum_eV": {"HSE06": -3.87, "screened hybrid": -3.86, "r²SCAN+rVV10": -3.72, "rev-vdW-DF2": -3.93, "r²SCAN+rVV10 with spin–orbit coupling": -3.72}, "above_the_valence_band_eV": {"HSE06": 2.7, "screened hybrid": 3.99, "r²SCAN+rVV10": 2.32, "rev-vdW-DF2": 2.04, "r²SCAN+rVV10 with spin–orbit coupling": 2.32}, "below_the_conduction_band_eV": {"HSE06": 2.97, "screened hybrid": 3.73, "r²SCAN+rVV10": 2.89, "rev-vdW-DF2": 2.32, "r²SCAN+rVV10 with spin–orbit coupling": 2.89}}], "agreement_of_the_methods": "HSE06, r²SCAN+rVV10 and rev-vdW-DF2 agree on the sign of the formation energy from the elements, and span 0.61 eV, or 12% of the largest. HSE06, screened hybrid, r²SCAN+rVV10 and rev-vdW-DF2 disagree on its charge at mid-gap. From the vacuum, the 4 functionals' (+1/0) levels span 0.21 eV, or 4% of HSE06's gap. From the vacuum, the 4 functionals' (0/-1) levels span 0.21 eV, or 4% of HSE06's gap.", "states": [{"charge": 1, "method": "HSE06", "net_spin_μB": 2, "structure": "One Ba lies 2.24 Å along the normal from a site of B, with 3 N at 2.56 Å and 6 B at 3.45 Å. The sheet bends by 0.6 Å across the cell.", "largest_moments_μB": ["N 0.50", "N 0.50", "N 0.50"], "Bader_charges_e": ["Ba +1.60"], "one_electron_levels_in_the_gap_eV": {"HSE06": ["3.95: up, empty, 69% on Ba, 18% on N, 13% on B", "4.73 (×2): up, empty, 69% on Ba, 18% on N, 13% on B", "5.02: up, empty, 82% on Ba, 12% on N, 6% on B", "5.08 (×2): up, empty, 66% on Ba, 18% on N, 16% on B", "1.52 (×2): down, empty, 81% on N, 16% on B", "3.96: down, empty, 70% on Ba, 18% on N, 13% on B", "4.76 (×2): down, empty, 68% on Ba, 19% on N, 13% on B", "5.04: down, empty, 79% on Ba, 14% on N, 7% on B", "5.12 (×2): down, empty, 67% on Ba, 19% on N, 15% on B"], "r²SCAN+rVV10 with spin–orbit coupling": ["0.71 (×2): empty", "3.72 (×2): empty", "4.14 (×2): empty", "4.22 (×2): empty", "4.69 (×2): empty", "4.80: empty", "4.84 (×3): empty", "5.02 (×2): empty", "5.19 (×3): empty"]}, "charge_correction_eV": 1.09, "nearest_atoms": ["Ba 0.00 0.00 2.83", "N 1.35 -0.78 0.81", "N -1.36 -0.78 0.81", "N 0.00 1.57 0.81", "B 2.51 0.00 0.47", "B 1.26 -2.18 0.47", "B -2.52 0.00 0.47", "B -1.26 2.18 0.47", "B 1.26 2.18 0.47", "B -1.26 -2.18 0.47", "N 2.50 1.44 0.41", "N -2.50 1.44 0.42", "N 0.00 -2.88 0.42"], "next_states_found": [{"higher_by_eV": {"HSE06": 0.21}, "net_spin_μB": 0, "structure": "One Ba lies 2.23 Å along the normal and 0.23 Å sideways from a site of B, with 3 N at 2.44 and 2.62 (×2) Å and 4 B at 3.30 (×2) and 3.46 (×2) Å. The sheet bends by 0.7 Å across the cell. Its moments are opposed (a broken-symmetry state), so this isn't a true gap between multiplets."}]}, {"charge": 0, "method": "HSE06", "net_spin_μB": 1, "structure": "One Ba lies 2.13 Å along the normal and 0.13 Å sideways from a site of B, with 3 N at 2.41 (×2) and 2.64 Å and 6 B at 3.23 (×2), 3.40 (×2) and 3.50 (×2) Å. The sheet bends by 0.8 Å across the cell.", "largest_moments_μB": ["N 0.61", "N 0.08", "N 0.06"], "Bader_charges_e": ["Ba +1.51"], "one_electron_levels_in_the_gap_eV": {"HSE06": ["0.26: up, filled, 86% on N, 12% on B", "0.62: up, filled, 82% on N, 16% on B", "4.59: up, empty, 73% on Ba, 15% on N, 11% on B", "5.50: up, empty, 53% on Ba, 25% on N, 21% on B", "5.61: up, empty, 46% on Ba, 28% on N, 26% on B", "0.19: down, filled, 87% on N, 11% on B", "0.92: down, filled, 81% on N, 16% on B", "2.38: down, empty, 81% on N, 16% on B", "4.59: down, empty, 74% on Ba, 15% on N, 11% on B", "5.54: down, empty, 48% on Ba, 28% on N, 24% on B", "5.60: down, empty, 46% on Ba, 28% on N, 26% on B"], "r²SCAN+rVV10 with spin–orbit coupling": ["0.11 (×2): filled", "0.67: filled", "0.86: filled", "1.52: empty", "4.29 (×2): empty", "5.07 (×2): empty", "5.10 (×2): empty"]}, "nearest_atoms": ["Ba 0.05 0.03 2.86", "N -1.44 -0.83 0.87", "N -0.10 1.57 1.00", "N 1.33 -0.88 1.04", "B -1.29 -2.22 0.56", "B -2.57 -0.01 0.55", "B 1.15 2.15 0.68", "B 2.45 -0.09 0.69", "B -1.29 2.18 0.60", "B 1.26 -2.21 0.62", "N -2.56 1.43 0.51", "N -0.03 -2.93 0.53", "N 2.42 1.39 0.70"]}, {"charge": -1, "method": "HSE06", "net_spin_μB": 0, "structure": "One Ba lies 2.03 Å along the normal from a site of B, with 3 N at 2.41 Å and 6 B at 3.31 Å. The sheet bends by 1.0 Å across the cell.", "Bader_charges_e": ["Ba +1.43"], "one_electron_levels_in_the_gap_eV": {"HSE06": ["0.41 (×2): filled, 81% on N, 14% on B, 5% on Ba", "0.65: filled, 75% on N, 12% on B, 12% on Ba", "0.92: filled, 84% on N, 13% on B", "1.63 (×2): filled, 80% on N, 16% on B", "4.84: empty, 76% on Ba, 14% on N, 11% on B"], "r²SCAN+rVV10 with spin–orbit coupling": ["0.03 (×4): filled", "0.44 (×4): filled", "0.81 (×2): filled", "0.90 (×2): filled", "1.69 (×4): filled", "4.51 (×2): empty"]}, "charge_correction_eV": 0.78, "nearest_atoms": ["Ba 0.00 0.00 -2.95", "N 1.44 -0.83 -1.20", "N 0.00 1.66 -1.20", "N -1.44 -0.83 -1.20", "B -1.22 2.20 -0.80", "B 1.30 -2.16 -0.80", "B 2.52 -0.04 -0.80", "B 1.22 2.20 -0.80", "B -1.30 -2.16 -0.80", "B -2.52 -0.04 -0.80", "N 2.50 1.44 -0.77", "N -2.50 1.44 -0.77", "N 0.00 -2.89 -0.77"]}], "run_times": ["r²SCAN+rVV10 single point in our DFT code (50 atoms): 9 s on 4 vCPUs (AMD EPYC).", "r²SCAN+rVV10 rough relaxations of the search, up to eight in turn, in our DFT code, 16 runs (50 atoms): 55 to 6,638 s each on 4 vCPUs (AMD EPYC 9755).", "relaxations with a learned potential, and not DFT (50 atoms): 6 s on one shared H100.", "r²SCAN+rVV10 single point in our DFT code, 5 runs (162 atoms): 28 to 154 s each on 16 vCPUs (AMD EPYC, AMD EPYC 9755).", "r²SCAN+rVV10 relaxation in our DFT code, 7 runs (162 atoms): 255 to 1,408 s each on 16 vCPUs (AMD EPYC 9755, Intel Xeon Platinum 8488C).", "HSE06 single point in our DFT code (162 atoms): 16 s on one H200.", "HSE06 relaxation in our DFT code, 12 runs (162 atoms): 14 to 55 s each on one H100.", "HSE06 search for a lower electronic state in our DFT code, 4 runs (162 atoms): 28 to 35 s each on one H100.", "r²SCAN+rVV10 search for a lower electronic state in our DFT code, 3 runs (162 atoms): 192 to 290 s each on 16 vCPUs (AMD EPYC 9755, Intel Xeon Platinum 8488C).", "screened hybrid single point in our DFT code (162 atoms): 33 s on one H200.", "screened hybrid single point with a search for a lower electronic state in our DFT code, 4 runs (162 atoms): 42 to 244 s each on one H100.", "rev-vdW-DF2 single point in our DFT code (162 atoms): 27 s on 16 vCPUs (AMD EPYC).", "rev-vdW-DF2 relaxation with a search for a lower electronic state in our DFT code, 4 runs (162 atoms): 202 to 402 s each on 16 vCPUs (AMD EPYC 9755).", "r²SCAN+rVV10 spin–orbit single point in our DFT code (162 atoms): 14 s on one H200.", "r²SCAN+rVV10 spin–orbit single point with a search for a lower electronic state in our DFT code, 3 runs (162 atoms): 19 to 24 s each on one H100."]}